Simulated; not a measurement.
{"material": "amorphous Sb₅₀Ga₁₃Ge₇S₃₀", "nominal_atomic_percent": {"Ga": 13.0, "Ge": 7.0, "S": 30.0, "Sb": 50.0}, "how_its_cells_were_made": "A learned potential (a NEP) cooled 6 melts of about 100 atoms (starting temperature 1200 K) at 0.7 K/ps, under 0.3 GPa, and another, PET-MAD, annealed them. VASP, in r²SCAN+rVV10 without spin, then relaxed each glass's atoms and volume at 0 K. The melts were cooled under a load, which was chosen to bring six trial glasses near their measured densities. So fast a quench leaves more disorder than a real glass has, and the composition may really crystallise or unmix.", "caution": "Some of these results are doubtful; see the notes after them.", "cell": "Number 2 of 6. One cell's values scatter about the glass's.", "atoms_in_the_cell": {"Ga": 13, "Ge": 7, "S": 31, "Sb": 51}, "structure": {"method": "A learned potential's quench, last relaxed in r²SCAN+rVV10 by our DFT code.", "cubic_cell_side_angstrom": 14.147, "positions_angstrom": {"Ga": [[7.33, 3.63, 11.98], [13.52, 11.5, 3.24], [7.01, 0.57, 11.1], [1.92, 4.82, 10.81], [12.4, 13.81, 0.49], [3.41, 2.1, 12.78], [13.43, 0.89, 3.62], [9.09, 12.56, 14.05], [11.04, 9.96, 1.07], [10.49, 1.69, 12.44], [13.98, 2.38, 12.66], [1.83, 4.84, 0.13], [5.48, 13.59, 0.13]], "Ge": [[5.77, 14.06, 5.71], [7.87, 7.07, 12.09], [8.71, 7.33, 1.84], [1.56, 8.86, 9.72], [10.72, 6.51, 0.56], [0.28, 7.04, 8.65], [12.52, 12.84, 6.35]], "S": [[12.28, 0.85, 5.7], [3.23, 5.12, 8.98], [0.17, 0.53, 13.86], [11.83, 11.45, 4.74], [11.59, 0.73, 2.28], [9.29, 10.34, 13.8], [12.29, 8.11, 0.72], [5.51, 2.25, 11.67], [3.5, 13.98, 13.14], [0.69, 13.29, 3.54], [5.1, 11.37, 0.53], [0.35, 2.87, 3.3], [7.21, 13.23, 12.82], [8.87, 13.12, 2.05], [13.77, 4.46, 13.61], [13.98, 5.48, 10.22], [4.17, 13.02, 4.48], [1.63, 6.41, 1.74], [12.74, 11.55, 1.03], [3.0, 2.95, 0.64], [8.18, 4.29, 13.92], [10.84, 13.56, 12.88], [3.05, 5.64, 12.52], [0.46, 9.5, 3.11], [12.23, 2.48, 11.15], [6.94, 13.43, 9.27], [6.46, 5.53, 11.05], [5.69, 0.89, 1.79], [7.59, 8.49, 10.35], [8.75, 2.11, 10.9], [1.73, 2.5, 11.25]], "Sb": [[1.76, 9.46, 5.23], [7.2, 5.67, 3.26], [6.22, 2.44, 4.8], [4.14, 9.11, 3.59], [12.48, 4.03, 5.58], [11.27, 8.14, 5.46], [11.97, 4.34, 1.51], [6.88, 10.55, 7.18], [6.41, 8.42, 5.29], [3.32, 8.52, 13.67], [7.54, 11.34, 3.05], [13.24, 6.44, 4.18], [9.91, 10.05, 7.85], [2.75, 2.83, 3.92], [6.72, 8.0, 0.22], [9.69, 9.34, 3.26], [3.69, 6.25, 3.08], [9.7, 4.27, 3.73], [9.31, 10.22, 10.65], [0.92, 11.49, 12.83], [9.34, 2.12, 7.54], [0.46, 13.9, 9.56], [5.53, 5.46, 0.95], [5.1, 10.34, 12.25], [10.34, 6.08, 12.09], [9.28, 6.1, 5.95], [3.98, 11.12, 7.31], [1.0, 12.72, 7.0], [0.83, 8.68, 12.29], [8.05, 12.61, 5.57], [6.62, 3.35, 7.49], [9.79, 2.59, 0.7], [7.35, 6.06, 8.41], [9.02, 1.67, 4.69], [4.73, 13.78, 8.25], [11.87, 7.85, 8.59], [10.68, 12.77, 8.28], [3.18, 12.3, 11.26], [10.81, 4.7, 7.89], [1.25, 6.69, 6.07], [11.58, 8.56, 11.37], [3.97, 2.78, 8.6], [0.4, 3.56, 7.56], [3.4, 0.28, 2.6], [12.69, 11.86, 10.25], [4.85, 7.03, 7.29], [2.27, 1.67, 6.49], [2.64, 10.88, 1.13], [4.18, 9.14, 9.35], [14.01, 10.3, 8.24], [12.64, 1.61, 8.6]]}}, "density": {"method": "The volume that VASP's r²SCAN+rVV10 gave after the learned potential's quench.", "known_error": "It was about 4% under the measured density in 32 chalcogenide glasses and films.", "g_per_cm3": 5.05}, "thermal_conductivity": {"method": "Calculated by the harmonic theory of Allen and Feldman, in r²SCAN+rVV10 without spin, by our plane-wave PAW DFT code. That relaxed the cell's atoms again at its volume, to 0.003 eV/Å, and found its force constants by perturbation theory, at 420 eV and Γ. They were interpolated to 4×4×4 wavevectors. The long-ranged forces of the Born charges are left out in this cell, where the filled and empty levels at that k-point, which may be a defect's, lie within 0.5 eV, and the levels there are smeared by 0.05 eV. A mode's diffusivity sums its couplings to the others by the heat flux, and we gave that sum's delta function a Gaussian's standard deviation of 0.44 meV, which is four spacings of the lower half of the modes. The modes have Bose–Einstein statistics, and the structure is frozen at every temperature. Anharmonicity, the long free paths of sound waves, any electrons' heat and a film's interfaces are left out.", "known_error": "It usually reads low, and it failed its check on changes. For about 35 chalcogenide glasses and films at room temperature, it gave a median of about 0.75 of the measured value, and 0.6 to 1.15 for eight in ten. Most bulk selenides read about 0.7, as did Ge₂Sb₂Te₅, the best-measured film, while one laboratory's films and two Te-rich glasses mostly read high. It followed the changes among bulk Ge–Ga–Se glasses, but among like tellurides it did worse than assuming none. Other temperatures are unchecked, and many such glasses soften or crystallise below 600 K.", "at_300_k_w_per_m_k": 0.178, "along_x_y_and_z_at_300_k_w_per_m_k": [0.19, 0.174, 0.168], "by_temperature_w_per_m_k": {"100 K": 0.156, "150 K": 0.168, "200 K": 0.173, "250 K": 0.176, "300 K": 0.178, "400 K": 0.179, "500 K": 0.18, "600 K": 0.181}}, "notes_on_the_results": {"caution": ["Some or all of this glass's cells have partly unmixed, into domains about as wide as a cell. So the values can depend on the cell's size, and needn't be a uniform glass's."]}, "run_times": ["r²SCAN+rVV10 relaxation, perturbation theory and Allen–Feldman sums in our DFT code (102 atoms): 2,633 s on 16 vCPUs (AMD EPYC)."]}